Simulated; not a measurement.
{"formula": "Gd2OsB6", "space_group": "Pbam", "property": "magnetic ground state among collinear orders", "method": {"name": "r²SCAN", "program": "dft", "known_error": "On compounds whose moments are Gd's in our tests, it told rightly whether a magnet has a net moment or is an antiferromagnet in 74 of 88, and gave a net moment to 14 of the 68 antiferromagnets. Its competing phases and elements may have used any of our builds. Put on one zero, their energies agreed within 0.13 meV per atom in nine of ten, but about one magnetic run in fifty ended in another state."}, "notes": ["The moments are spins alone, and a site's is that within a sphere whose radius is about 0.4 of its atom's shortest bond.", "A label such as Gd1 counts that element's sites, in the structure's order.", "The values with spin–orbit coupling rest on a further run, with no atom moved and the spins started along c. All the others leave it out.", "The polarisation is averaged over about 0.1 eV.", "r²SCAN can choose the wrong magnetic order in a metal."], "caution": "Some of these results are doubtful; see the notes after them.", "structure": {"cell": {"a": 9.231, "b": 11.577, "c": 3.687}, "sites": [["Gd", "4g", 0.0554, 0.1258, 0], ["Gd", "4g", 0.1763, 0.4131, 0], ["Os", "4g", 0.1379, 0.6783, 0], ["B", "4h", 0.0143, 0.2867, 0.5], ["B", "4h", 0.0541, 0.568, 0.5], ["B", "4h", 0.1153, 0.9679, 0.5], ["B", "4h", 0.1333, 0.8132, 0.5], ["B", "4h", 0.21, 0.2316, 0.5], ["B", "4h", 0.2462, 0.58, 0.5]], "relaxed_in": "r²SCAN", "starting_structure": "a calculated one from the Materials Project"}, "values": {"magnetic_order": "ferromagnetic", "kind_of_order_is_decided_in_this_method": false, "net_moment_μB_per_formula_unit": 14.03, "magnetisation_T": 1.66, "site_moments_μB": {"Gd1": 6.95, "Gd2": 6.97, "Os": -0.05, "B3": -0.05}, "spin_polarisation_at_fermi_level_percent": 64, "with_spin_orbit": {"sizes_of_spin_moments_μB": {"Gd": 6.93}, "net_spin_moment_μB_per_formula_unit": 13.97}, "without_it_on_the_same_k_points": {"sizes_of_spin_moments_μB": {"Gd": 6.96}, "net_spin_moment_μB_per_formula_unit": 14.02}, "list_of_orders": [{"order": "parallel spins", "energy_meV_per_magnetic_atom": 0}, {"order": "spins opposed in none of the Gd1–Gd1 pairs at 3.09 Å, 1/4 of the Gd1–Gd2 pairs at 3.49 Å and half of the Gd2–Gd2 pairs at 5.95 Å", "energy_meV_per_magnetic_atom": 2.0}, {"order": "spins opposed in none of the Gd1–Gd1 pairs at 3.09 Å, half of the Gd1–Gd2 pairs at 3.49 Å and all of the Gd2–Gd2 pairs at 5.95 Å", "energy_meV_per_magnetic_atom": 3.4}, {"order": "spins opposed in all of the Gd1–Gd1 pairs at 3.09 Å, all of the Gd1–Gd2 pairs at 3.49 Å and all of the Gd2–Gd2 pairs at 5.95 Å", "energy_meV_per_magnetic_atom": 9.6}]}, "ground_state": {"method": "r²SCAN", "program": "dft", "energy_above_hull_meV_per_atom": 0}, "notes_on_the_results": {"notes": ["By their coarse meshes of k-points, the list's energies can be several meV off.", "The magnetic order is undecided, since the lowest states are too close to rank with confidence. One of them has a net moment of 10.5 μB per formula unit, and the values are for another.", "This is the lowest state found from 52 collinear starts. The list's distances and energies, per Gd, are from rougher runs with fewer k-points, on the structure relaxed from parallel spins. With the full k-points, and relaxed only where that promised a gain, the best other state lies 2.0 meV per Gd higher. The list leaves out further states, from +3.7 up."]}}